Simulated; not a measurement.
{"layers_of": "SiH3", "formula": "SiH3", "series": "Only the coverage changes.", "face": "NiSi(010)", "about": "Part of a network of reactions for the thermal atomic layer deposition of NiSi on itself. The slab was cut from the crystal at rev-vdW-DF2's lattice (a = 5.156, b = 3.364, c = 5.600 Å), and is 6.7 Å thick, with its lowest 40% of atoms held and Ni and Si outermost. In rev-vdW-DF2 its surface energy is 16% above that of the lowest face that was tried, (111), at chemical potentials midway between those of the film's equilibria with its two neighbouring solids. In rev-vdW-DF2's tests of this slab with Cl, CO and an adatom, a finer k-mesh than the energies' moved an energy of adsorption by up to 0.01 eV (0.9%), a wider cell (where the site was the same) by 0.05 eV (3.9%), and more held layers by 0.03 eV (2.3%), where the percentages are of those energies' mean size. Large adsorbates in the wide cell also shift the top atoms sideways, by up to 0.5 Å, which those tests don't cover. ", "method": "Plane-wave PAW DFT in our DFT code. rev-vdW-DF2 made the structures and vibrations, from starts that learned potentials proposed, and r²SCAN+rVV10, optB88-vdW and RPBE are single points on those structures. optB88-vdW is close kin to rev-vdW-DF2, so their agreement shows little. RPBE has no dispersion, so it binds large fragments too weakly, to the slab and to each other. A star marks what is adsorbed. Energies are electronic, with no zero-point energy unless they say so. PET-MAD ran with D3 dispersion. The slab is Ni40Si40, with its lowest 32 atoms held, in a cell of 1.16 nm² by 22.5 Å, with a dipole correction. Its k-mesh is 2×2 shifted for structures and 3×3 shifted for energies, which are extrapolated from a Gaussian smearing of 0.2 eV. Each energy had a search for lower electronic states. rev-vdW-DF2's also tested for a magnet, and the other methods have spin only where it found one. Each layer is the lowest that was found with every copy whole and touching the slab, and with no atom of the slab over about 1.8 Å from its site. It has to repeat with the cell, so an order that doesn't fit is missed. Copies may not come within bonding distance, of about 1.25 single bonds, except by metal, Si or B atoms, or as bare P. Nothing here tests a layer against breaking up, or against a compound of the film.", "known_errors": ["Against 9 binding energies of H, O and small molecules on Ru, Rh and Ir, derived from measurements, the mean absolute error was 0.33 eV (29% of the mean size) in rev-vdW-DF2, 0.49 (43%) in r²SCAN+rVV10, 0.33 (29%) in optB88-vdW and 0.29 (25%) in RPBE. In rev-vdW-DF2, all of them were too strong. RPBE's error is mostly that of NH₃ and two alkanes, which it binds too weakly or not at all. In rev-vdW-DF2, 7 differences between them of over 0.2 eV (0.61 on average) were 25% off, and 100% had the right sign. So rev-vdW-DF2 missed our pass mark (0.2 eV and 25%, with differences under 50% off and 85% right in sign). Trends between faces are barely tested. No measured case had a halogen, a precursor or a large ligand, or was on Mo or a compound.", "Against the 7 densest layers seen in vacuum on Ru and Rh, the mean absolute error was 0.10 of a layer (17% of the mean size) in rev-vdW-DF2, 0.14 (23%) in r²SCAN+rVV10, 0.10 (17%) in optB88-vdW and 0.08 (14%) in RPBE. Ours end where one more molecule binds by under 30 kT, partly at assumed temperatures, and Cl's and Br's were 56% and 31% too dense in rev-vdW-DF2, though slow sticking may limit the measured ones. Against 2 measured falls of binding with coverage on Ru, the mean absolute error was 0.18 eV (41% of the mean size) in rev-vdW-DF2, 0.15 (34%) in r²SCAN+rVV10, 0.18 (40%) in optB88-vdW and 0.07 (16%) in RPBE. So rev-vdW-DF2 met our pass mark (20% in the layers, and 0.2 eV and 50% in the falls). No measured case was of a large ligand, or on Mo or a compound.", "For 42 random fragments and faces, a search twice as long from another seed differed by 0.010 eV a copy on average over 216 counts (4% of their mean change with coverage), and 0.24 at worst, where no atom of the slab had moved by over 0.8 Å. Where one had, it was 0.037 eV a copy on average over 69 counts (11% of their mean change with coverage), and 0.23 at worst.", "In 54 random cases with no spin in the narrower cells, VASP's r²SCAN+rVV10 gave the changes in a copy's mean energy with coverage within 0.011 eV of this program's on average (2.4% of their mean size), and 0.05 eV at worst."], "search": "At each count the learned potential PET-MAD began 80 to 96 relaxations, of ordered and random arrangements and of changes to the lowest. Another learned potential also ranked the lowest, with short anneals. DFT relaxed up to 5 of each count, and a lower one may exist.", "reaction": "SiH4(g) → SiH3* + 0.5 H2(g)", "how_to_read": "A further copy's energy is the mean for those added since the row before. Structures have z from the clean slab's highest atom, and leave out H. Distances between copies leave out H. Only the last listed copy vibrates, with everything else still, and it needn't be a typical one.", "clean_face_in_rev-vdW-DF2": {"sides_Å": [[11.2, 0.0], [-5.6, 10.31]], "repeats_of_its_smallest_cell": 4, "work_function_eV": 5.01, "highest_atoms_Å": "Si 0.46 4.22 -1.63; Si 6.07 4.22 -1.63; Si 0.46 9.38 -1.63; Si 6.07 9.37 -1.63; Si 2.33 1.64 -1.63; Si 7.93 1.64 -1.63; Si 2.33 6.80 -1.62; Si -3.27 6.80 -1.63; Ni 4.52 2.54 -1.64; Ni -1.08 2.54 -1.64; Ni 4.52 7.70 -1.64; Ni -1.08 7.70 -1.64; Ni 3.88 5.13 -1.64; Ni -1.72 5.12 -1.64; Ni 3.88 10.28 -1.64; Ni -1.72 10.28 -1.65; Si 5.20 0.91 -0.01; Si -0.39 0.91 -0.01; Si 5.21 6.07 -0.01; Si -0.39 6.07 -0.01; Si 3.19 3.49 0.00; Si 8.79 3.49 0.00; Si 3.19 8.65 0.00; Si -2.41 8.65 0.00; Ni 1.06 2.65 -0.09; Ni 6.66 2.65 -0.09; Ni 1.06 7.81 -0.09; Ni 6.66 7.81 -0.09; Ni 1.74 0.07 -0.09; Ni 7.34 0.07 -0.09; Ni 1.74 5.23 -0.09; Ni 7.34 5.23 -0.09"}, "layers": [{"copies": 1, "per_nm²": 0.9, "each_further_copy_eV": {"rev-vdW-DF2": -0.88, "r²SCAN+rVV10": -1.04, "optB88-vdW": -0.8, "RPBE": -0.4, "range": "0.64 eV, 82% of their mean size (0.24 eV without RPBE)", "signs": "agree"}, "in_rev-vdW-DF2": {"copies_by_their_bonds": {"H to 1 Ni; Si to 1 Ni and 1 Si": 1}, "bonds_to_the_slab_Å": {"H–Ni": "1.62", "Si–Ni": "2.55", "Si–Si": "2.38"}, "mean_bader_charge_e": -0.05, "work_function_eV": 4.9, "largest_move_of_a_slab_atom_Å": 0.21, "the_last_copy's_wavenumbers_cm-1": "108 121 269 348 403 635 720 869 1354 1460 2094 2112", "structure_Å": "Si -1.97 5.70 1.84"}}, {"copies": 3, "per_nm²": 2.6, "each_further_copy_eV": {"rev-vdW-DF2": -0.89, "r²SCAN+rVV10": -1.04, "optB88-vdW": -0.81, "RPBE": -0.4, "range": "0.64 eV, 82% of their mean size (0.23 eV without RPBE)", "signs": "agree"}, "mean_of_all_copies_eV": {"rev-vdW-DF2": -0.89, "r²SCAN+rVV10": -1.04, "optB88-vdW": -0.81, "RPBE": -0.4}, "in_rev-vdW-DF2": {"copies_by_their_bonds": {"H to 1 Ni; Si to 1 Ni and 1 Si": 3}, "bonds_to_the_slab_Å": {"H–Ni": "1.61 to 1.63", "Si–Ni": "2.52 to 2.57", "Si–Si": "2.38 to 2.39"}, "to_the_nearest_other_copy_Å": "5.12 to 5.16", "mean_bader_charge_e": -0.05, "work_function_eV": 4.73, "largest_move_of_a_slab_atom_Å": 0.21, "the_last_copy's_wavenumbers_cm-1": "109 128 266 354 403 638 723 868 1357 1441 2090 2107", "structure_Å": "Si 3.66 0.52 1.84; Si 9.21 0.56 1.80; Si -2.01 5.71 1.83"}}, {"copies": 4, "per_nm²": 3.5, "each_further_copy_eV": {"rev-vdW-DF2": -1.02, "r²SCAN+rVV10": -1.11, "optB88-vdW": -0.95, "RPBE": -0.38, "range": "0.73 eV, 84% of their mean size (0.16 eV without RPBE)", "signs": "agree"}, "mean_of_all_copies_eV": {"rev-vdW-DF2": -0.92, "r²SCAN+rVV10": -1.06, "optB88-vdW": -0.84, "RPBE": -0.4}, "in_rev-vdW-DF2": {"copies_by_their_bonds": {"H to 1 Ni; Si to 1 Ni and 1 Si": 3, "H to 1 Ni; Si to 2 Ni": 1}, "bonds_to_the_slab_Å": {"H–Ni": "1.62 to 1.67", "Si–Ni": "2.29 to 2.67", "Si–Si": "2.37 to 2.39"}, "to_the_nearest_other_copy_Å": "4.07 to 4.61", "mean_bader_charge_e": -0.03, "work_function_eV": 4.65, "largest_move_of_a_slab_atom_Å": 0.23, "the_last_copy_is_bonded": "H to 1 Ni; Si to 1 Ni and 1 Si", "the_last_copy's_wavenumbers_cm-1": "103 116 276 335 420 623 740 865 1249 1561 2070 2118", "structure_Å": "Si -0.81 8.30 1.89; Si -0.80 3.12 1.81; Si -4.73 9.40 1.76; Si 3.68 5.74 1.90"}}, {"copies": 5, "per_nm²": 4.3, "each_further_copy_eV": {"rev-vdW-DF2": -0.87, "r²SCAN+rVV10": -1.08, "optB88-vdW": -0.68, "RPBE": -0.25, "range": "0.83 eV, 115% of their mean size (0.40 eV without RPBE)", "signs": "agree"}, "mean_of_all_copies_eV": {"rev-vdW-DF2": -0.91, "r²SCAN+rVV10": -1.06, "optB88-vdW": -0.81, "RPBE": -0.37}, "in_rev-vdW-DF2": {"copies_by_their_bonds": {"H to 1 Ni; Si to 1 Ni and 1 Si": 3, "H to 1 Ni; H to 1 Si; Si to 2 Ni and 1 Si": 1, "H to 1 Ni; Si to 2 Ni": 1}, "bonds_to_the_slab_Å": {"H–Ni": "1.60 to 1.67", "H–Si": "1.64", "Si–Ni": "2.29 to 2.66", "Si–Si": "2.35 to 2.39"}, "to_the_nearest_other_copy_Å": "3.90 to 4.39", "mean_bader_charge_e": -0.09, "work_function_eV": 4.54, "largest_move_of_a_slab_atom_Å": 0.28, "the_last_copy_is_bonded": "H to 1 Ni; Si to 1 Ni and 1 Si", "the_last_copy's_wavenumbers_cm-1": "95 126 275 333 406 619 724 873 1266 1538 2063 2111", "structure_Å": "Si 4.71 3.24 1.93; Si 8.33 1.72 1.51; Si -0.82 8.27 1.82; Si 0.95 4.25 1.78; Si 4.70 8.26 1.85"}}, {"copies": 6, "per_nm²": 5.2, "each_further_copy_eV": {"rev-vdW-DF2": -0.78, "r²SCAN+rVV10": -0.89, "optB88-vdW": -0.69, "RPBE": -0.03, "range": "0.86 eV, 144% of their mean size (0.20 eV without RPBE)", "signs": "too near zero to tell"}, "mean_of_all_copies_eV": {"rev-vdW-DF2": -0.89, "r²SCAN+rVV10": -1.03, "optB88-vdW": -0.79, "RPBE": -0.31}, "in_rev-vdW-DF2": {"copies_by_their_bonds": {"H to 1 Ni; Si to 1 Ni and 1 Si": 3, "H to 1 Ni; Si to 2 Ni and 1 Si": 2, "H to 1 Si; H to 2 Ni; Si to 1 Ni and 2 Si": 1}, "bonds_to_the_slab_Å": {"H–Ni": "1.59 to 1.78", "H–Si": "1.65", "Si–Ni": "2.26 to 2.72", "Si–Si": "2.35 to 2.85"}, "to_the_nearest_other_copy_Å": "3.61 to 3.66", "mean_bader_charge_e": -0.08, "work_function_eV": 4.61, "largest_move_of_a_slab_atom_Å": 0.45, "the_last_copy_is_bonded": "H to 1 Ni; Si to 2 Ni and 1 Si", "the_last_copy's_wavenumbers_cm-1": "149 165 287 357 507 547 765 949 1107 1626 2076 2086", "structure_Å": "Si -0.75 3.16 1.85; Si 3.52 5.37 1.41; Si 6.94 4.22 1.90; Si 3.73 0.50 1.84; Si 5.10 8.59 1.88; Si 7.10 -0.77 1.96"}}, {"copies": 7, "per_nm²": 6.1, "each_further_copy_eV": {"rev-vdW-DF2": -0.45, "r²SCAN+rVV10": -0.76, "optB88-vdW": -0.26, "RPBE": 0.29, "range": "1.05 eV, 239% of their mean size (0.50 eV without RPBE)", "signs": "differ, but only by RPBE's"}, "mean_of_all_copies_eV": {"rev-vdW-DF2": -0.83, "r²SCAN+rVV10": -1.0, "optB88-vdW": -0.72, "RPBE": -0.23}, "in_rev-vdW-DF2": {"copies_by_their_bonds": {"H to 1 Ni; H to 1 Si; Si to 1 Ni and 2 Si": 3, "H to 1 Ni; Si to 1 Ni and 1 Si": 2, "Si to 1 Ni": 1, "H to 1 Ni; Si to 2 Ni and 1 Si": 1}, "bonds_to_the_slab_Å": {"H–Ni": "1.60 to 1.69", "H–Si": "1.63 to 1.66", "Si–Ni": "2.27 to 2.70", "Si–Si": "2.33 to 2.84"}, "to_the_nearest_other_copy_Å": "3.47 to 3.79", "mean_bader_charge_e": -0.21, "work_function_eV": 4.55, "largest_move_of_a_slab_atom_Å": 0.25, "the_last_copy_is_bonded": "H to 1 Ni; Si to 1 Ni and 1 Si", "the_last_copy's_wavenumbers_cm-1": "99 164 274 337 443 622 733 901 1232 1593 2067 2075", "structure_Å": "Si -0.64 8.53 1.86; Si 0.81 2.82 2.26; Si 3.52 10.56 1.42; Si -2.00 5.32 1.49; Si -4.25 9.40 1.94; Si 4.76 2.70 1.50; Si 3.64 5.96 1.91"}}, {"copies": 8, "per_nm²": 6.9, "each_further_copy_eV": {"rev-vdW-DF2": 0.0, "r²SCAN+rVV10": -0.01, "optB88-vdW": 0.16, "RPBE": 0.7, "range": "0.71 eV, 326% of their mean size (0.17 eV without RPBE)", "signs": "too near zero to tell"}, "mean_of_all_copies_eV": {"rev-vdW-DF2": -0.72, "r²SCAN+rVV10": -0.87, "optB88-vdW": -0.61, "RPBE": -0.11}, "in_rev-vdW-DF2": {"copies_by_their_bonds": {"H to 1 Ni; Si to 2 Ni": 2, "H to 1 Ni; H to 1 Si; Si to 1 Ni and 2 Si": 2, "H to 1 Ni; Si to 1 Ni and 1 Si": 2, "Si to 1 Si": 1, "H to 1 Ni; H to 1 Si; Si to 2 Ni and 1 Si": 1}, "bonds_to_the_slab_Å": {"H–Ni": "1.58 to 1.63", "H–Si": "1.64 to 1.73", "Si–Ni": "2.24 to 2.57", "Si–Si": "2.34 to 2.75"}, "to_the_nearest_other_copy_Å": "2.65 to 3.47", "contacts_of_bonding_length_between_copies": {"Si–Si": 1}, "mean_bader_charge_e": -0.13, "work_function_eV": 4.43, "largest_move_of_a_slab_atom_Å": 0.47, "the_last_copy_is_bonded": "H to 1 Ni; H to 1 Si; Si to 2 Ni and 1 Si", "the_last_copy's_wavenumbers_cm-1": "179 225 305 441 615 637 732 1013 1361 1410 1538 2112", "structure_Å": "Si -4.43 9.29 2.15; Si -1.89 3.36 2.38; Si 4.91 2.80 1.39; Si 3.53 5.95 1.86; Si -0.37 8.72 1.92; Si 3.53 10.47 1.46; Si 1.67 1.58 2.05; Si -2.90 6.60 1.61"}}, {"copies": 9, "per_nm²": 7.8, "each_further_copy_eV": {"rev-vdW-DF2": 0.76, "r²SCAN+rVV10": 0.81, "optB88-vdW": 0.44, "RPBE": 1.71, "range": "1.27 eV, 137% of their mean size (0.37 eV without RPBE)", "signs": "agree"}, "mean_of_all_copies_eV": {"rev-vdW-DF2": -0.56, "r²SCAN+rVV10": -0.69, "optB88-vdW": -0.49, "RPBE": 0.09}, "in_rev-vdW-DF2": {"copies_by_their_bonds": {"Si to 1 Si": 3, "H to 1 Ni; Si to 1 Ni and 1 Si": 2, "H to 1 Ni; H to 1 Si; Si to 1 Ni and 2 Si": 1, "H to 1 Ni; Si to 2 Ni and 1 Si": 1, "H to 1 Ni; Si to 2 Ni": 1, "Si to 1 Ni": 1}, "bonds_to_the_slab_Å": {"H–Ni": "1.57 to 1.71", "H–Si": "1.64", "Si–Ni": "2.27 to 2.85", "Si–Si": "2.32 to 2.79"}, "to_the_nearest_other_copy_Å": "3.08 to 3.56", "mean_bader_charge_e": -0.03, "work_function_eV": 4.76, "largest_move_of_a_slab_atom_Å": 0.26, "the_last_copy_is_bonded": "Si to 1 Ni", "the_last_copy's_wavenumbers_cm-1": "127 184 240 314 484 493 841 911 922 2082 2109 2132", "structure_Å": "Si -0.97 5.74 2.45; Si 4.86 2.70 1.52; Si 4.68 8.66 1.92; Si 1.35 9.49 1.78; Si 1.62 1.39 1.83; Si 6.11 5.48 1.97; Si -2.16 8.92 2.54; Si 8.95 2.43 2.26; Si 2.36 5.31 2.28"}}, {"copies": 10, "per_nm²": 8.7, "mean_of_all_copies_eV": {"rev-vdW-DF2": -0.35, "r²SCAN+rVV10": -0.45, "optB88-vdW": -0.25, "RPBE": 0.3}, "in_rev-vdW-DF2": {"copies_by_their_bonds": {"Si to 1 Ni": 3, "H to 1 Si; Si to 1 Ni": 2, "H to 1 Si; H to 2 Ni; Si to 1 Ni and 2 Si": 1, "H to 1 Ni; Si to 1 Ni and 1 Si": 1, "H to 1 Ni; H to 1 Si; Si to 1 Ni and 2 Si": 1, "Si to 1 Si": 1, "H to 1 Ni; Si to 2 Ni": 1}, "bonds_to_the_slab_Å": {"H–Ni": "1.55 to 1.71", "H–Si": "1.60 to 1.78", "Si–Ni": "2.21 to 2.50", "Si–Si": "2.29 to 2.56"}, "to_the_nearest_other_copy_Å": "2.48 to 3.53", "contacts_of_bonding_length_between_copies": {"Si–Si": 3, "H–Si": 1}, "mean_bader_charge_e": -0.09, "work_function_eV": 4.63, "largest_move_of_a_slab_atom_Å": 1.03, "the_last_copy_is_bonded": "H to 1 Ni; Si to 2 Ni", "the_last_copy's_wavenumbers_cm-1": "185 204 277 373 486 580 747 948 1115 1603 2143 2154", "structure_Å": "Si -1.01 2.65 1.39; Si 5.08 8.68 1.79; Si 4.78 2.79 1.42; Si -1.09 8.87 2.05; Si 0.60 5.29 3.11; Si -2.56 5.75 1.87; Si 7.66 0.12 2.33; Si 6.34 5.00 2.37; Si 2.81 6.04 2.19; Si 1.70 1.50 2.00"}}], "denser_layers": "With 11 copies DFT's relaxations left no such layer: a copy broke up (2 starts). So the last row is where the search ended, and a real layer may saturate before or after it.", "lower_structures": ["In rev-vdW-DF2, with 1 in the cell, a start in which a copy broke up ended 0.10 eV a cell lower, so that layer is at best metastable.", "In rev-vdW-DF2, with 3 in the cell, a start in which a copy broke up ended 0.10 eV a cell lower, so that layer is at best metastable.", "In rev-vdW-DF2, with 7 in the cell, a start in which a copy broke up ended 0.23 eV a cell lower, so that layer is at best metastable.", "In rev-vdW-DF2, with 9 in the cell, a start in which a copy broke up ended 0.32 eV a cell lower, so that layer is at best metastable.", "In rev-vdW-DF2, with 10 in the cell, a start in which a copy broke up ended 0.78 eV a cell lower, so that layer is at best metastable."], "whether_the_methods_agree_on_further_copies": {"margin_eV": 0.05, "on_each_member's_sign": {"agree": 5, "disagree": 1, "too_close_to_tell": 2}, "on_each_pair's_order": {"agree": 21, "disagree": 0, "too_close_to_tell": 7}}, "doubts": ["Some of these results are doubtful; see the notes after them."], "notes_on_the_results": {"doubts": ["With 10 in the cell, atoms of the slab move by up to 1.0 Å, which the listed structures don't show. So those energies include a lifting of atoms or a rebuilding of the face, which wasn't searched for itself. They can lie several eV a cell above the lowest, so no further copy's energy is listed between such a row and the next."]}, "run_times": ["a search for a fragment's layers with the learned potential PET-MAD (128 atoms): 4,960 s on 16 vCPUs (AMD EPYC).", "anneals by molecular dynamics, and relaxations with a learned potential, and not DFT, 10 runs (84 to 124 atoms): 97 to 144 s each on one shared H100.", "relaxations with a learned potential, and not DFT, 10 runs (84 to 124 atoms): 1 to 3 s each on one shared H100.", "rev-vdW-DF2 relaxation of a slab in our DFT code, 41 runs (80 to 124 atoms): 40 to 516 s each on 16 vCPUs (AMD EPYC, Intel Xeon).", "rev-vdW-DF2 single point on a slab in our DFT code, with a search for lower electronic states, 11 runs (80 to 120 atoms): 25 to 545 s each on 16 vCPUs (AMD EPYC, Intel Xeon).", "r²SCAN+rVV10 single point on a slab in our DFT code, with a search for lower electronic states, 10 runs (80 to 120 atoms): 117 to 543 s each on 16 vCPUs (AMD EPYC, Intel Xeon).", "optB88-vdW single point on a slab in our DFT code, with a search for lower electronic states, 10 runs (80 to 120 atoms): 40 to 129 s each on 16 vCPUs (AMD EPYC, Intel Xeon).", "RPBE single point on a slab in our DFT code, with a search for lower electronic states, 10 runs (80 to 120 atoms): 28 to 89 s each on 16 vCPUs (AMD EPYC, Intel Xeon).", "rev-vdW-DF2 force constants of an adsorbate by finite differences in our DFT code, 9 runs (84 to 120 atoms): 250 to 909 s each on 16 vCPUs (AMD EPYC, Intel Xeon)."]}